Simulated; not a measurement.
{"formula": "PbTe5O11", "space_group": "C2/c", "property": "orbital make-up of the electronic states", "method": {"name": "r²SCAN, with Löwdin's projections of the states", "program": "our DFT code", "known_error": "In our tests on 61 crystals, our DFT code and VASP agreed within 0.05 eV on a centre and 1 point on a share nine times in ten, but another choice of orbitals often changes a share by 10 to 60% of itself, and typically moves a centre by 0.1 eV, or by 0.3 for an early metal's d and 0.7 for a metal's p."}, "notes": ["Our DFT code projects the states on free atoms' orbitals, made orthogonal by Löwdin's method, and our own script averages over energy, so counts and shares are approximate.", "A shell's centre is the mean energy of the middle 80% of its filled states, over all its element's atoms, and its marks are the means around their 10% and 90% points. Its count includes its share of the bonds, so a formally empty shell has one too.", "What a shell has below the lowest energy that is counted, as in the 2s bands of N, O and F, is left out, so its count can be short.", "Energies are from the valence-band top, and states are counted down to −12 eV, or −17 for Pb 6s and Te 5s. A shell may have gaps between its marks, so its centre is a mean and needn't be a level. Weight in a distant band can pull a mark far out, and the centre too.", "The shares of the highest filled and the lowest empty state are means over any states that are degenerate with them. Those within 0.3 eV can differ, since a flatter band nearby can outweigh that state.", "The rest of the states lies in shells that aren't named, such as most elements' outer s, or in no orbital, as between the atoms.", "These states are calculated without spin–orbit coupling, which would split Pb 6p and Te 5p.", "The remaining notes are on the crystal's structure and ground state.", "The gap in r²SCAN is typically 20 to 30% too narrow, by our tests.", "With spin–orbit coupling a gap in r²SCAN is usually too narrow, so it needn't be nearer the real one than the gap without."], "caution": "The crystal's structure or ground state is in some doubt; see the notes after the results.", "values": {"filled_shells": {"Pb 6s": {"electrons_per_atom": 1.9, "centre_eV": -5.35, "lower_mark_eV": -7.2, "upper_mark_eV": -0.5}, "Pb 6p": {"electrons_per_atom": 0.9, "centre_eV": -3.09, "lower_mark_eV": -5.3, "upper_mark_eV": -1.2}, "Te 5s": {"electrons_per_atom": 1.4, "centre_eV": -8.31, "lower_mark_eV": -11.2, "upper_mark_eV": -1.0}, "Te 5p": {"electrons_per_atom": 1.9, "centre_eV": -4.33, "lower_mark_eV": -6.8, "upper_mark_eV": -1.2}, "O 2p": {"electrons_per_atom": 5.0, "centre_eV": -2.79, "lower_mark_eV": -6.6, "upper_mark_eV": -0.8}}, "shares_within_0.3_eV_of_the_valence_band_top_percent": {"O 2p": 72, "Te 5s": 11, "Te 5p": 9, "Pb 6s": 4, "Pb 6p": 1, "the rest": 3}, "shares_within_0.3_eV_of_the_conduction_band_bottom_percent": {"Te 5p": 54, "O 2p": 15, "Pb 6p": 13, "Te 5s": 1, "the rest": 16}, "shares_of_the_highest_filled_state_percent": {"O 2p": 70, "Te 5s": 15, "Te 5p": 9, "Pb 6s": 3, "the rest": 3}, "shares_of_the_lowest_empty_state_percent": {"Te 5p": 51, "Pb 6p": 16, "O 2p": 13, "Te 5s": 2, "the rest": 18}}, "structure": {"cell": {"a": 19.121, "b": 4.482, "c": 25.889, "beta": 97.9}, "sites": [["Pb", "8f", 0.2466, 0.1361, 0.1834], ["Te", "8f", 0.0752, 0.4194, 0.9553], ["Te", "8f", 0.0906, 0.0802, 0.5774], ["Te", "8f", 0.091, 0.2375, 0.3236], ["Te", "8f", 0.0918, 0.2549, 0.7147], ["Te", "8f", 0.2424, 0.344, 0.5595], ["O", "8f", 0.01, 0.3187, 0.5936], ["O", "8f", 0.0392, 0.2395, 0.4813], ["O", "8f", 0.0835, 0.1319, 0.2432], ["O", "8f", 0.0899, 0.3681, 0.7955], ["O", "8f", 0.1103, 0.0029, 0.1506], ["O", "8f", 0.1161, 0.4341, 0.3973], ["O", "8f", 0.1435, 0.4461, 0.5797], ["O", "8f", 0.1878, 0.1787, 0.3289], ["O", "8f", 0.1898, 0.3028, 0.7262], ["O", "8f", 0.1922, 0.372, 0.4895], ["O", "8f", 0.2131, 0.0359, 0.0783]], "relaxed_in": "r²SCAN", "starting_structure": "a calculated one from the Materials Project"}, "ground_state": {"method": "r²SCAN", "program": "our DFT code", "energy_above_hull_meV_per_atom": 1, "magnetic_order": "none"}, "notes_on_the_results": {"notes": ["The remaining notes are on the crystal's structure and ground state.", "The ground state's band edges weren't searched for again with spin–orbit coupling, so its gap with that may be too wide."]}, "run_times": {"this_property": ["Our DFT code, r²SCAN single point with density of states (68 atoms, 108 k-points, 507-point k-mesh for the density of states): 20 min on 16 vCPUs (Intel Xeon)."]}}